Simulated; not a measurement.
{"what": "Modifying a surface, as before an etch: added S, on bare Rh(100)", "coverage": "1 S atom in the cell, which is 0.9 per nm², or 1/16 for each (1×1) cell of the unreconstructed face", "series": "The coverage changes, through 1, 4, 8, 12 and 16 in the cell.", "method": "Plane-wave PAW DFT in our DFT code, with a smooth cutoff centred on 570 eV, a Γ-centred 3×3 mesh, a dipole correction, and Gaussian smearing of 0.2 eV, extrapolated to zero. Slabs and gases were relaxed in r²SCAN+rVV10. RPBE and rev-vdW-DF2 are single points on the r²SCAN+rVV10 structures and lattice, and of those only rev-vdW-DF2 has dispersion. The cell keeps the untreated lattice, so a modified layer can be strained. Energies have no zero-point, thermal or spin–orbit terms, and none is a barrier. Each slab's energy had a search for lower electronic states, spin-polarised ones included. Each gas is the lowest of a few shapes, in each functional's own lowest spin, which needn't be the measured ground state.", "starting_surface": "Rh₈₀, over 114.8 Å². The slab was cut from the bulk crystal, with 5 atomic layers. The lowest 2 are held at the bulk's places.", "search": "Basin hopping with short anneals, on the learned potentials PET-MAD-XS and PET-MAD-S (1.6), which have no spin, tried 5,792 structures, with the added atoms on the surface, in its bonds and beneath it. The lowest structures with other added elements were also tried here, first on a learned potential. The surface's own atoms could move, but none was added or lost. A structure didn't count if a molecule had come off, if two like added atoms had bonded, if one lay among the held atoms, or if it stood over 6 Å above the starting top. DFT calculated 2 of them and relaxed 2, with PET-MAD-S choosing the optimiser's steps. DFT ranked them without spin, apart from the few that had a search for lower states. The lowest in this cell needn't be the real surface's form, nor one that it can reach.", "known_errors": "This kind's check against measurements passed for structures, and missed for energies and levels. In r²SCAN+rVV10, 25 bond lengths of adatoms on metals, Si and Ge were off by a mean 1.3% (0.03 Å), and the commonest site was right in all 30 layers, though for I on Ni(100) the lowest structure was a rebuilt one, and not the measured overlayer. It overbound H, O, Cl and I on metals by a mean 12% of the bond to the free atom (0.41 eV in 14 cases, against a mark of 8%), and by 28% in the four with a halogen. On those 14, rev-vdW-DF2 erred by 12% and RPBE by 5%. They take the lowest calculated coverage, which can be below the measured one. In r²SCAN+rVV10, eight changes of a work function, ionisation energy or electron affinity were off by a mean 38% (0.51 eV, against a mark of 25%), and 11 of 12 measured signs were right. The largest error was 87% (2.6 eV), for O on diamond, where the search found a rebuilt layer that the real surface needn't have. Against nine measured enthalpies of reactions among main-group gases, the bare electronic energies were off by a mean 2% (0.16 eV) in r²SCAN+rVV10, 8% in RPBE, 5% in rev-vdW-DF2 and 2% in HSE06. Against four of tungsten's fluorides, which also lack spin–orbit coupling, r²SCAN+rVV10 overbound by a mean 7% (0.9 eV). Removal energies haven't been checked against measurements, and aren't etch rates. They can jump by several eV between coverages, with how well the hole heals. Of about 1,600 whose remaining atoms another calculation also reached, a fifth were over 10% lower with the rest in its lowest known form. RPBE's removal energies can be far below the others'. In one test each on Si, TiN and HfO₂, relaxing the slabs in RPBE at its own volume raised them by 1, 5 and 19% (up to 0.65 eV), which closed under a fifth of that difference. A second search, twice as hard and from another seed, ended over 0.05 eV a cell above or below the first in 3 of 78 plain overlayers, and in 33 of 76 rebuilt layers. Those 33 differed by a median 3% of the mean reaction energy (0.04 eV), and four by over 10%. On the same structures and one k-point, VASP differed from our DFT code by a mean 0.7% in both 173 reaction energies (0.01 eV) and 100 removal energies (0.03 eV).", "doubts": ["Some of these results are doubtful; see the notes after them."], "lowest_structure_in_r²SCAN+rVV10": "The added atoms lie on the surface, and break none of its back bonds.", "reaction_energies_eV (negative is downhill)": [{"reaction": "1/2 S₂(g) → S(surface)", "mean_from_the_starting_surface": {"r²SCAN+rVV10": -3.97, "RPBE": -3.1, "rev-vdW-DF2": -3.68}, "methods_on_its_sign": "they agree"}, {"reaction": "S(g) → S(surface)", "mean_from_the_starting_surface": {"r²SCAN+rVV10": -6.39, "RPBE": -5.44, "rev-vdW-DF2": -6.14}, "methods_on_its_sign": "they agree"}, {"reaction": "H₂S(g) → S(surface) + H₂(g)", "mean_from_the_starting_surface": {"r²SCAN+rVV10": -3.15, "RPBE": -2.33, "rev-vdW-DF2": -2.91}, "methods_on_its_sign": "they agree"}], "taking_off_an_atom": {"about": "The energy to take one atom of the surface into the gas, alone or with ligands from within 5 Å. PET-MAD-S ranked up to 12 unlike atoms that have enough within that reach, mostly with only their own and the nearest others, and DFT relaxed what the easiest of those left behind. That had no further search, so each value is an upper bound on its reaction's energy in this cell. A lone atom was taken from a modified site. Bonds and moves are net changes, since a like atom can drop into the hole. Only these products were tried.", "from_this_surface": [{"leaves_as": "Rh(g)", "its_unpaired_electrons_in_r²SCAN+rVV10": 3, "energy_eV": {"r²SCAN+rVV10": 6.75, "RPBE": 5.7, "rev-vdW-DF2": 7.03}, "methods_on_the_sign": "they agree", "bonds_cut": {"Rh–Rh": 8, "Rh–S": 1}, "atoms_tried": 1, "largest_move_of_the_rest_Å": 0.1, "doubts": ["Some of these results are doubtful; see the notes after them."], "notes_on_the_results": {"doubts": ["In r²SCAN+rVV10 the program warned of: unconfirmed nonmagnetic state."]}}], "from_the_starting_surface": [{"leaves_as": "Rh(g)", "its_unpaired_electrons_in_r²SCAN+rVV10": 3, "energy_eV": {"r²SCAN+rVV10": 6.48, "RPBE": 5.55, "rev-vdW-DF2": 6.83}, "methods_on_the_sign": "they agree", "bonds_cut": {"Rh–Rh": 8}, "atoms_tried": 1, "largest_move_of_the_rest_Å": 0.04, "doubts": ["Some of these results are doubtful; see the notes after them."], "notes_on_the_results": {"doubts": ["In r²SCAN+rVV10 the program warned of: unconfirmed nonmagnetic state."]}}]}, "the_modified_layer": {"about": "All in r²SCAN+rVV10, as means over each group. For the surface's own atoms, two numbers are the values before and after the modification. Bonds are judged by distance. A back bond joins two of the starting surface's atoms, other than H and terminal groups, and counts as broken once it's 25% longer or another atom has gone into it. ICOHP (more negative for a stronger covalent bond, and not a bond energy) and the bond order ICOBI come from our DFT code's own, still provisional projection, and compare only between bonds of the same elements. Bader's charges are left out where their basins are in doubt. Löwdin's depend on the projection, and show only trends.", "added_atoms": [{"atoms": "1 S, bonded to 4 Rh", "height_over_those_Å": 1.3, "Bader_charge_e": -0.37, "Löwdin_charge_e": -0.14, "S–Rh": {"length_Å": 2.322, "ICOHP_eV": -2.76, "ICOBI": 0.44}}], "lowest_and_highest_added_atom_over_the_starting_top_Å": [1.36, 1.36], "mean_distance_to_the_nearest_like_added_atom_Å": {"S": 10.71}, "the_surface's_atoms": [{"atoms": "4 Rh, bonded to 1 S of the added atoms", "rise_Å": 0.06, "Bader_charge_e": [-0.04, 0.06], "change_of_Löwdin_charge_e": 0.07, "back_bonds_an_atom": {"before": 8.0, "kept": 8.0}, "kept_back_bonds": {"to": "Rh", "length_Å": [2.65, 2.681], "ICOHP_eV": [-1.33, -1.19], "ICOBI": [0.267, 0.235]}}], "broken_back_bonds_in_the_cell": 0}, "levels_eV": {"work_function_before_and_after": {"r²SCAN+rVV10": [5.2, 5.24], "RPBE": [4.92, 4.96], "rev-vdW-DF2": [5.38, 5.39]}, "its_change": {"r²SCAN+rVV10": 0.04, "RPBE": 0.04, "rev-vdW-DF2": 0.01}}, "other_structures": {"others_that_r²SCAN+rVV10_relaxed_to_within_0.01_to_0.2_eV_a_cell": 0, "some_with_other_sites_or_bonds (which needn't be the next lowest)": [{"r²SCAN+rVV10_energy_above_this_one_eV_a_cell": 0.62, "added_atoms": "1 S bonded to 4 Rh. Broken bonds of the surface's own: 8. New ones: 5."}]}, "structure": {"about": "Relaxed in r²SCAN+rVV10, in Cartesian Å, and without its 32 deepest atoms.", "cell": [[10.714, 0.0, 0.0], [0.0, 10.714, 0.0], [0.0, 0.0, 27.0]], "added": ["S 5.36 8.04 10.87"], "others": ["Rh 4.00 9.40 9.57", "Rh 6.72 9.40 9.57", "Rh 4.00 6.68 9.57", "Rh 6.72 6.67 9.57", "Rh 1.34 4.02 9.51", "Rh 9.37 4.02 9.51", "Rh 1.34 1.34 9.51", "Rh 9.37 1.34 9.51", "Rh 4.01 4.01 9.50", "Rh 6.70 4.01 9.50", "Rh 6.70 1.35 9.50", "Rh 9.39 9.38 9.50", "Rh 4.01 1.35 9.50", "Rh 9.38 6.69 9.50", "Rh 1.33 6.69 9.50", "Rh 1.33 9.38 9.50", "Rh 5.36 0.00 7.70", "Rh 2.68 8.04 7.70", "Rh 5.36 2.68 7.70", "Rh 8.04 8.04 7.70", "Rh 0.00 8.04 7.70", "Rh 5.36 5.35 7.70", "Rh 0.00 2.68 7.69", "Rh 8.04 2.68 7.69", "Rh 0.00 5.35 7.69", "Rh 0.00 0.00 7.69", "Rh 2.68 2.68 7.69", "Rh 8.04 0.00 7.69", "Rh 8.04 5.35 7.69", "Rh 2.68 0.00 7.69", "Rh 2.68 5.35 7.69", "Rh 5.36 8.04 7.69", "Rh 4.02 6.70 5.79", "Rh 6.70 9.37 5.79", "Rh 4.02 9.37 5.79", "Rh 6.70 6.70 5.79", "Rh 6.70 1.34 5.79", "Rh 1.34 9.37 5.79", "Rh 4.02 1.34 5.79", "Rh 6.70 4.02 5.79", "Rh 9.37 9.37 5.79", "Rh 1.34 6.70 5.79", "Rh 9.37 6.70 5.79", "Rh 4.02 4.02 5.79", "Rh 9.38 4.01 5.78", "Rh 1.33 4.01 5.78", "Rh 9.38 1.34 5.78", "Rh 1.33 1.34 5.78"]}, "notes_on_the_results": {"doubts": ["In r²SCAN+rVV10 the program warned of: unconfirmed nonmagnetic state.", "Of the starting surface: In r²SCAN+rVV10 the program warned of: unconfirmed nonmagnetic state."]}, "run_times": ["r²SCAN+rVV10 relaxation of the starting surface in our DFT code, with other functionals' single points (80 atoms): 3,024 s on 16 vCPUs (AMD EPYC).", "r²SCAN+rVV10 relaxations of a gas in our DFT code, with other functionals' single points, 5 runs (1 to 3 atoms): 29 to 671 s each on 8 vCPUs (AMD EPYC).", "relaxations with the treatment undone, on the learned potential PET-MAD-S (1.6): 25 s on 32 vCPUs (Intel Xeon 6975P-C).", "r²SCAN+rVV10 relaxations of the surfaces that products leave behind, in our DFT code, with other functionals' single points, 2 runs (79 to 80 atoms): 1,570 to 2,131 s each on 32 vCPUs (AMD EPYC).", "basin hopping on the learned potentials PET-MAD-XS and PET-MAD-S (1.6), 2 runs (81 atoms): 977 to 1,142 s each on 16 vCPUs (AMD EPYC).", "r²SCAN+rVV10 relaxations of a coverage's candidates in our DFT code, with other functionals' single points (81 atoms): 4,373 s on 32 vCPUs (AMD EPYC).", "relaxations with a learned potential, and not DFT (81 atoms): 1 s on one shared H100."]}